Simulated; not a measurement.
{"formula": "MoO(PO4)", "space_group": "P-1", "property": "magnetic ordering temperature, exchange couplings and magnons", "method": {"name": "r²SCAN+U (U = 2.7 eV on Mo) fit to collinear orders' energies, with a classical Monte Carlo", "program": "The DFT code and UppASD 6.0.2", "known_error": "On oxides and fluorides with a U it was mostly too low, and came within a quarter of the measured ordering temperature for 7 of 9 in our first test but only 1 of 11 in a second, where it gave 0.1 to 2 times the measured one, and it was far too high for a ferromagnetic iodide."}, "notes": ["These values belong to the calculated collinear order, which may well not be the real one, and another order would have others.", "The couplings are from the energies of collinear orders, with the relaxed crystal held. 27 runs were made, in cells of up to 56 atoms. The k-meshes have 18 to 36 points.", "The model leaves out anisotropy, which can hold a collinear order against a small gain.", "The Curie–Weiss temperature is much rougher than an ordering temperature, and can have the wrong sign where couplings compete.", "A coupling's neighbours are the number of such pairs that an atom of its first site has, on average.", "With the same couplings, quantum spins S would have mean-field and Curie–Weiss temperatures (S + 1)/S times as large as these classical ones.", "With a U the couplings and magnons may still be too strong. Classical spins order too low, which can hide that in the temperature.", "An element's sites are numbered as they come in the structure.", "The remaining notes are on the crystal's structure and ground state.", "The gap in r²SCAN+U may be too narrow, but a U on Mo or W can also open a gap in a crystal that is really a metal.", "r²SCAN+U can choose the wrong magnetic order, or give one to a crystal that really has none.", "A U can give moments to a compound with one d electron that really has none, as it does the metal SrVO₃, and VO₂, whose ions really pair."], "caution": "Some of these results are doubtful; see the notes after them.", "structure": {"cell": {"a": 7.179, "b": 7.441, "c": 7.561, "alpha": 88.85, "beta": 90.47, "gamma": 62.53}, "sites": [["Mo", "2i", 0.2013, 0.0388, 0.2692], ["Mo", "2i", 0.2963, 0.4541, 0.7717], ["P", "2i", 0.0291, 0.7379, 0.1051], ["P", "2i", 0.4768, 0.2578, 0.3945], ["O", "2i", 0.0206, 0.7573, 0.6706], ["O", "2i", 0.0536, 0.3987, 0.8104], ["O", "2i", 0.1008, 0.8293, 0.2552], ["O", "2i", 0.1443, 0.094, 0.009], ["O", "2i", 0.2204, 0.6138, 0.9911], ["O", "2i", 0.2968, 0.3787, 0.5201], ["O", "2i", 0.3379, 0.9088, 0.5007], ["O", "2i", 0.394, 0.1641, 0.2546], ["O", "2i", 0.4532, 0.6039, 0.7036], ["O", "2i", 0.4992, 0.2291, 0.8351]], "relaxed_in": "r²SCAN+U (U = 2.7 eV on Mo)", "starting_structure": "a calculated one from the Materials Project"}, "values": {"neel_temperature_K": null, "mean_field_temperature_K": null, "curie_weiss_temperature_K": -21, "model_keeps_the_order": false, "magnon_bandwidth_meV": null, "mean_spins_with_what_they_induce_μB": {"Mo1": 1.0, "Mo2": 1.0}, "chief_couplings": [{"pair": "Mo1–Mo2", "distance_Å": 3.8, "neighbours": 1, "spins": "parallel", "J_meV": 0.25}, {"pair": "Mo1–Mo2", "distance_Å": 3.82, "neighbours": 1, "spins": "parallel", "J_meV": 0.21}, {"pair": "Mo1–Mo2", "distance_Å": 5.07, "neighbours": 1, "spins": "opposed", "J_meV": 0.3}, {"pair": "Mo1–Mo2", "distance_Å": 5.18, "neighbours": 1, "spins": "opposed", "J_meV": 0.09}, {"pair": "Mo1–Mo2", "distance_Å": 5.51, "neighbours": 1, "spins": "opposed", "J_meV": -0.22}, {"pair": "Mo1–Mo2", "distance_Å": 5.61, "neighbours": 1, "spins": "opposed", "J_meV": 0.1}, {"pair": "Mo1–Mo2", "distance_Å": 6.2, "neighbours": 1, "spins": "parallel", "J_meV": 0.17}, {"pair": "Mo1–Mo2", "distance_Å": 6.31, "neighbours": 1, "spins": "parallel", "J_meV": 0.27}, {"pair": "Mo1–Mo1", "distance_Å": 4.74, "neighbours": 1, "spins": "opposed", "J_meV": 0.14}, {"pair": "Mo1–Mo1", "distance_Å": 5.17, "neighbours": 1, "spins": "opposed", "J_meV": -1.79}, {"pair": "Mo1–Mo1", "distance_Å": 5.32, "neighbours": 1, "spins": "opposed", "J_meV": -3.26}, {"pair": "Mo1–Mo1", "distance_Å": 5.78, "neighbours": 1, "spins": "opposed", "J_meV": 0.03}, {"pair": "Mo2–Mo2", "distance_Å": 4.77, "neighbours": 1, "spins": "opposed", "J_meV": 0.1}, {"pair": "Mo2–Mo2", "distance_Å": 5.28, "neighbours": 1, "spins": "opposed", "J_meV": -4.13}, {"pair": "Mo2–Mo2", "distance_Å": 5.3, "neighbours": 1, "spins": "opposed", "J_meV": -4.44}]}, "measured": ["Measured on MoOPO4 (P4/n): Curie-Weiss temperature -6 K (give or take 1, along c, from the magnetic susceptibility, on a single crystal).", "Measured on MoOPO4 (P4/n): Curie-Weiss temperature -4 K (give or take 1, in the basal plane, from the magnetic susceptibility, on a single crystal)."], "ground_state": {"method": "r²SCAN+U", "program": "dft", "energy_above_hull_meV_per_atom": 12, "magnetic_order": "antiferromagnetic"}, "notes_on_the_results": {"notes": ["They are fitted to E = −Σ J e·e over pairs of unit vectors, so a positive J favours parallel spins. There are 16 couplings, out to 6.3 Å, which take in those of longer bonds. Of the couplings, 1 is too small to tell from none, and taken as none. The fit misses the energies by 0.01 meV per spin, where those energies span 7.7 meV per spin. One of the orders lies 0.16 meV per spin below the calculated order.", "All of one atom's couplings add up to: Mo1 +5.52, Mo2 +9.09 meV. In such a sum each counts as positive where it favours this order. In the model, parallel spins lie 6.4 meV per spin above this order, with the structure held.", "Cooled in UppASD, the model ends in another collinear order, 0.17 meV per spin below this order. That gain is 4.3% of the cooled state's energy. In that state the Mo1–Mo2 pairs at 3.82 Å that are parallel in this order have a mean cosine of −1.00, and the Mo1–Mo2 pairs at 5.07 Å that are opposed in this order have a mean cosine of +1.00.", "In a classical Monte Carlo (UppASD) the cooled state orders at 13 K, against 34 K in mean field. Since that state isn't the collinear order that was calculated, neither of its temperatures is given as a value.", "The remaining notes are on the crystal's structure and ground state.", "Started from a learned potential's guess instead, DFT relaxes the crystal into another form, with space group P2_1/c and 12.40 Å³ per atom, which is 7 meV per atom lower.", "The crystal lies 12 meV per atom above another structure of this formula, one from the Materials Project in space group P4/n."]}, "run_times": {"this_property": ["r²SCAN+U single point, 27 runs (spin-polarised): from 9 s (28 atoms, 36 k-points) to 48 s (56 atoms, 18 k-points) on 16 vCPUs, summing to 10 min.", "UppASD, classical Heisenberg Monte Carlo temperature scan with the model's ground state (4 spins and 23 couplings per cell, supercells of some thousands of spins): 26 s on 16 vCPUs (Intel Xeon).", "Together these used 2.9 vCPU-hours."]}}